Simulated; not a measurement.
{"formula": "Lu3Ni6Si2", "space_group": "Im-3m", "property": "Raman spectrum", "method": {"name": "harmonic modes at Γ, from force constants by perturbation theory in r²SCAN", "program": "The DFT code, with our own scripts for the modes and their symmetries", "known_error": "In our tests on 8 metals, half of 23 measured Raman lines were met within 2.1%, but three were 13 to 15% off."}, "notes": ["Only a few kinds of bond are examined in naming a mode's motion, so it may also stretch others.", "The lines' areas aren't calculated.", "The k-points can move a metal's low modes far: in our tests a denser mesh raised one by half in one metal, and made a large imaginary one real in another."], "caution": "Some of these results are doubtful; see the notes after them.", "values": {"lines_allowed_by_symmetry": 8, "strongest_line_cm-1": null, "strongest_line_percent_of_area": null, "strongest_line_efficiency_1e-9_per_cm_per_sr": null, "total_efficiency_1e-9_per_cm_per_sr": null, "lines": [{"frequency_cm-1": 86, "symmetry": "Eg", "kinetic_energy_and_motion": "Lu 82%, Ni 18%"}, {"frequency_cm-1": 109, "symmetry": "T2g", "kinetic_energy_and_motion": "Lu 89%"}, {"frequency_cm-1": 119, "symmetry": "A1g", "kinetic_energy_and_motion": "Lu 87%"}, {"frequency_cm-1": 173, "symmetry": "Eg", "kinetic_energy_and_motion": "Ni 82%, Lu 18%"}, {"frequency_cm-1": 175, "symmetry": "T2g", "kinetic_energy_and_motion": "Ni 91%"}, {"frequency_cm-1": 178, "symmetry": "A1g", "kinetic_energy_and_motion": "Ni 87%"}, {"frequency_cm-1": 237, "symmetry": "Eg", "kinetic_energy_and_motion": "Ni 100%"}, {"frequency_cm-1": 250, "symmetry": "T2g", "kinetic_energy_and_motion": "Ni 98%; stretches Ni–Si"}], "optical_modes_by_where_symmetry_allows_them": {"Raman": "2A1g + 3Eg + 3T2g", "infrared": "6T1u", "neither Raman nor infrared": "A2g + 2A2u + 2Eu + 3T1g + 4T2u"}}, "structure": {"cell": {"a": 8.59}, "sites": [["Lu", "12e", 0.286, 0, 0], ["Ni", "24h", 0, 0.3306, 0.3306], ["Si", "8c", 0.25, 0.25, 0.25]], "relaxed_in": "r²SCAN", "starting_structure": "a calculated one from the Materials Project"}, "ground_state": {"method": "r²SCAN", "program": "dft", "energy_above_hull_meV_per_atom": 0, "magnetic_order": "none"}, "notes_on_the_results": {"notes": ["In r²SCAN the crystal has no gap, so any laser would be in resonance.", "A separate calculation of its harmonic spectrum, by frozen waves, found no imaginary mode at its own wavevectors."]}, "run_times": {"this_property": ["r²SCAN DFPT Γ-point phonons with their ground state (22 atoms, 7×7×7 k-mesh): 2.2 h on 16 vCPUs (Intel Xeon)."]}}